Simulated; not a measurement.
{"formula": "Sr2MnO4", "space_group": "I4/mmm", "property": "vacancy", "of": {"defect": "Mn vacancy", "charge": 0}, "method": {"name": "r²SCAN+U (U = 1.7 eV on Mn) supercell, relaxed in a fixed cell", "program": "dft", "known_error": ""}, "notes": ["It is in an antiferromagnetic supercell of 84 atoms that repeats every 10.7 Å.", "With a U, the energy of elemental Mn has a shift that is fitted to measured formation enthalpies.", "In the compound the chemical potential of Mn is at most its element's, and wherever it is lower, the vacancy costs less by as much.", "Only the neutral defect was calculated, though in a crystal with a gap a charged one may cost less.", "The remaining notes are on the crystal's structure and ground state.", "In our tests on oxides, the gap in r²SCAN with a U missed measured ones by 0.5 eV on average, and was about as often too wide as too narrow.", "r²SCAN+U can choose the wrong magnetic order, or give one to a crystal that really has none."], "structure": {"cell": {"a": 3.789, "c": 12.494}, "sites": [["Sr", "4e", 0, 0, 0.3557], ["Mn", "2a", 0, 0, 0], ["O", "4c", 0, 0.5, 0], ["O", "4e", 0, 0, 0.1554]], "relaxed_in": "r²SCAN+U (U = 1.7 eV on Mn)", "starting_structure": "a measured one from the Crystallography Open Database"}, "values": {"formation_energy_with_its_atom_put_in_its_element_eV": 9.48, "element_as": "Mn's fitted energy", "change_of_net_moment_muB": 1.0}, "ground_state": {"method": "r²SCAN+U", "program": "dft", "energy_above_hull_meV_per_atom": 0, "magnetic_order": "antiferromagnetic"}, "notes_on_the_results": {"notes": ["Relaxing moves the nearest atoms: 6 O by between 0.35 Å inwards and 0.21 Å outwards. That counts only the distance from the site, and the whole move is up to 1.25 Å. The distances that shorten by 0.4 Å or more, to under 3.6 Å, are 1 O–O from 2.71 to 1.34 Å and 1 O–O from 3.79 to 3.29 Å.", "The crystal's gap in r²SCAN+U is 1.22 eV, and the vacancy leaves 1.0 empty states in it, about 0.6 eV above the valence band. Further empty levels lie down to about 0.1 eV under the conduction band, and its filled levels lie up to about 0.1 eV above the valence band.", "If Mn's charge in the crystal is +4, as was assumed, its vacancy leaves four holes. A U can hold them on single atoms, so relaxations were started with them on chosen atoms, and with none chosen. In the lowest, no single atom with a U takes up much of them. Of the three starts, one ended in that state. The start on 4 Mn at 3.8 Å ended with them on no single atom with a U, 0.04 eV higher, and with a net moment of 3.0 μB in the cell against the lowest's 1.0. The start on 3 Mn at 3.8 Å and 1 Mn at 5.4 Å ended with them on no single atom with a U, 0.04 eV higher, and with a net moment of 3.0 μB in the cell against the lowest's 1.0. No start put a lone hole on a single anion. Other placements may be lower.", "A learned potential (PET-OMat) gave DFT its first guess. It also pushed the atoms around this vacancy to look for other minima, and the lowest that it reached in that way led DFT to the form that counts. Such a search can miss a still lower one. Four further starting structures for DFT had a new bond between two of the vacancy's anions, or one anion moved into the empty site. Those gave no clearly lower form. Also relaxed: the same site from its first guess, 0.19 eV higher (its largest move is O's 0.26 Å); the same site from a starting structure with an anion in the empty site, 0.31 eV higher (its largest move is O's 1.58 Å, its shortest new contact is O–O at 1.44 Å and its highest filled level lies about 0.8 eV above the valence band); the same site from a starting structure with an anion in the empty site, 0.35 eV higher (its largest move is O's 1.15 Å and its shortest new contact is O–O at 1.35 Å)."]}, "run_times": {"this_property": ["The learned potential PET-OMat, relaxations of a supercell with a vacancy (83 atoms, 1 defect position): 71 s on 16 vCPUs (Intel Xeon).", "r²SCAN+U relaxation in a fixed cell, 21 runs (8 k-points, spin-polarised): from 62 s (83 atoms, 5 steps) to 5.5 min (83 atoms, 14 steps) on 16 vCPUs (AMD EPYC), summing to 64 min.", "r²SCAN+U single point, 2 runs (14 atoms, spin-polarised): 14 s (48 k-points) and 18 s (96 k-points) on 4 vCPUs (AMD EPYC).", "r²SCAN+U single point (83 atoms, 16 k-points, spin-polarised): 2.1 min on 16 vCPUs (AMD EPYC).", "Together these used 18 vCPU-hours.", "Its runs, timed or not, include those on the perfect crystal, but not any shared ones behind its element's energy."]}}